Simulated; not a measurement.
{"formula": "CuSnF6", "space_group": "P-1", "property": "effective masses", "method": {"name": "r²SCAN without spin–orbit coupling or phonons, as the bare bands' conductivity masses, averaged over each edge's carriers at 300 K", "program": "The DFT code and BoltzTraP2 26.3.1", "known_error": "We have no test on magnets or on bands as narrow as its electrons' and holes', whose masses depend strongly on the functional, and whose real carriers often hop as small polarons."}, "notes": ["A carrier's mass is the harmonic mean over directions.", "The distance to the next band is the least at one k-point, among the states within 0.1 eV of the edge.", "The moments are held in their order, which a real crystal may have lost at 300 K. Another order, even of nearly the same energy, can halve or double a heavy mass.", "Values are capped at 50 mₑ. A heavier mass is only rough, and the interpolation's noise can make it far too light.", "The remaining notes are on the crystal's structure and ground state.", "r²SCAN can choose the wrong magnetic order, or give one to a crystal that really has none."], "caution": "Some of these results are doubtful; see the notes after them.", "structure": {"cell": {"a": 5.024, "b": 5.081, "c": 5.405, "alpha": 63.18, "beta": 89.67, "gamma": 62.09}, "sites": [["Cu", "1a", 0, 0, 0], ["Sn", "1f", 0.5, 0, 0.5], ["F", "2i", 0.1216, 0.1245, 0.2482], ["F", "2i", 0.2431, 0.1372, 0.7515], ["F", "2i", 0.4059, 0.4702, 0.2645]], "relaxed_in": "r²SCAN", "starting_structure": "a calculated one from the Materials Project"}, "values": {"electron_mass_mₑ": "over 50", "electron_masses_by_direction_mₑ": {"at 23° from c": "over 50", "at 24° from a": "over 50", "at 11° from the normal to the ac plane": "over 50"}, "electron_density_of_states_mass_mₑ": 40, "effective_density_of_conduction_states_at_300_K_per_cm3": 6.4e+21, "distance_to_the_next_conduction_band_of_its_spin_eV": 1.74, "hole_mass_mₑ": 14, "hole_masses_by_direction_mₑ": {"at 35° from the normal to the ac plane": 7.1, "at 14° from b": 15, "at 44° from a": "over 50"}, "hole_density_of_states_mass_mₑ": 9.7, "effective_density_of_valence_states_at_300_K_per_cm3": 7.6e+20, "distance_to_the_next_valence_band_of_its_spin_eV": 0.8}, "ground_state": {"method": "r²SCAN", "program": "dft", "energy_above_hull_meV_per_atom": 0, "magnetic_order": "antiferromagnetic", "kind_of_order_is_decided_in_this_method": false}, "notes_on_the_results": {"notes": ["Electrons: 130 mₑ at 23° from c, 200 at 24° from a and 610 at 11° from the normal to the ac plane, with a harmonic mean of 210. Their density-of-states mass, with all bands and valleys, is 40.1 mₑ. At the edge's own wavevector, the next band of its spin lies 3.46 eV higher. Among the states within 0.1 eV of the edge, that vertical distance falls to about 1.74 eV.", "Holes: 7.10 mₑ at 35° from the normal to the ac plane, 15.2 at 14° from b and 74 at 44° from a, with a harmonic mean of 13.6. Their density-of-states mass, with all bands and valleys, is 9.70 mₑ. At the edge's own wavevector, the next band of its spin lies 0.81 eV lower. Among the states within 0.1 eV of the edge, that vertical distance falls to about 0.80 eV.", "HSE06 puts a band edge in another valley, so the masses may differ from these.", "The gap of these bands, 1.21 eV, is well under HSE06's, 4.66, but HSE06 can overstate the gaps of such compounds, so either may be the nearer.", "The magnetic cell is twice as large as the crystal's primitive cell. That folds the bands, so the next band can be the same one, brought from another wavevector.", "The remaining notes are on the crystal's structure and ground state.", "The crystal's relaxation began in space group R-3 with 8 atoms in the primitive cell, and didn't keep that symmetry.", "The magnetic order is undecided, since the lowest states are too close to rank with confidence.", "Without a U, the gap in r²SCAN of a compound with moments on an open d shell can be several times too narrow."]}, "run_times": {"this_property": ["r²SCAN single point with band energies, 5 runs (16 atoms, 256 k-points, spin-polarised): from 19 s (bands at 1 k-point) to 45 s (bands at 320 k-points) on 16 vCPUs (AMD EPYC), summing to 2.7 min.", "BoltzTraP2, band interpolation and Boltzmann transport (16 atoms, 4 bands, 175 irreducible k-points): 4 s on 4 vCPUs (AMD EPYC).", "Together these used 43 vCPU-minutes."]}}